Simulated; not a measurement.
{"formula": "Sc10Sb3Te3", "space_group": "P-62m", "property": "Mössbauer parameters", "of": {"nucleus": "121Sb"}, "method": {"name": "r²SCAN", "program": "dft", "known_error": "In our tests its isomer shifts missed 16 measured ones by 0.5 mm/s on average, and its quadrupole couplings missed 83 measured ones of various elements, three of them Sb's, by 10% in the median."}, "notes": ["The parameters are for atoms at rest. Velocities are for the γ ray of 37.13 keV. The coupling is eQVzz, for the ground level's tabulated quadrupole moment Q of −543 mb (Stone, IAEA, INDC(NDS)-0833, 2021).", "The hyperfine field rests on the calculated magnetic order, leaves out its orbital and dipolar parts, and isn't given as a value. At Sb in Pd₂MnSb it was 15% too large (Phys. Rev. C 13, OSTI 7362589).", "The isomer shift is against InSb, from the density at the nucleus by a straight line that is fitted to the measured shifts of 16 sites. In our tests that line put InSb itself at +0.47 mm/s, and not at zero. How well it ranks similar crystals hasn't been tested.", "Spin–orbit coupling is left out, which can move the gradients at and beside Sb and Te. In our tests it moved some heavy elements' by next to nothing, and Bi's in Bi₂Se₃ by over half.", "The gradients are those of the magnetic state, whose order, uneven filling of the orbitals or slight distortion can give a site a gradient or an asymmetry that the structure's symmetry forbids.", "The remaining notes are on the crystal's structure and ground state.", "r²SCAN can give a metal moments that are too large, or that the real one lacks, and can choose the wrong order."], "structure": {"cell": {"a": 8.495, "c": 5.839}, "sites": [["Sc", "3f", 0.2522, 0, 0], ["Sc", "3g", 0.7471, 0, 0.5], ["Sc", "4h", "1/3", "2/3", 0.2513], ["Sb", "3f", 0.6163, 0, 0], ["Te", "3g", 0.3823, 0, 0.5]], "relaxed_in": "r²SCAN", "starting_structure": "a calculated one from the Alexandria database"}, "values": {"sites": {"Sb": {"isomer_shift_mm_per_s": 1.83, "quadrupole_coupling_mm_per_s": -1.99, "Vzz_1e21_V_per_m2": 4.54, "asymmetry": 0.22, "Vzz_axis": "along c", "contact_hyperfine_field_T": null}}}, "ground_state": {"method": "r²SCAN", "program": "dft", "energy_above_hull_meV_per_atom": 64, "magnetic_order": "antiferromagnetic"}, "notes_on_the_results": {"notes": ["At Sb the calculation gives a contact hyperfine field of zero.", "By Löwdin's projections, Sb's valence shell holds 1.55 s and 4.05 p electrons, of which the p orbital along the axis of Vzz holds 1.33 electrons, and the two across it 1.36 each on average. These counts move charge from anions to cations, so they compare only between sites with like neighbours, and to about 0.03 electron. In our tests an imbalance of under 0.2 electron followed the gradient poorly. In a few test crystals an s electron was worth about −19 mm/s of shift, and a p electron +1."]}, "run_times": {"this_property": ["r²SCAN single point with electric field gradients, 2 runs (32 atoms, spin-polarised): 71 s (100 k-points) and 86 s (180 k-points) on 16 vCPUs (AMD EPYC).", "r²SCAN single point (32 atoms, 180 k-points, spin-polarised): 2.0 min on 16 vCPUs (AMD EPYC).", "Together these used 74 vCPU-minutes."]}}